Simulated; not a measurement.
{"formula": "Sc0.25Zr0.75Al3", "space_group": "Pm-3m", "property": "random alloy", "of": {"alloy": "Sc1-xZrxAl3", "x": 0.75}, "method": {"name": "r²SCAN on a special quasirandom cell of 64 atoms, at 0 K and without the entropy of mixing", "program": "The DFT code, and icet 4.0 for the arrangement", "known_error": "We have no test on such alloys, and in our tests on eight alloys of two metals, the mixing energy missed the measured or fitted one by 17 meV per atom on average, and by 48 in Cu–Au."}, "notes": ["Neither end member was found to have moments, and the cell was calculated without spin.", "The cell holds only 4 Sc atoms, so it is a rough stand-in for a random alloy.", "The distances are means over each shared site's 12 nearest atoms."], "structure": {"cell": {"a": 4.085}, "sites": [[{"Sc": 0.25, "Zr": 0.75}, "1a", 0, 0, 0], ["Al", "3c", 0, 0.5, 0.5]], "relaxed_in": "r²SCAN", "starting_structure": "one between the relaxed ScAl3 and ZrAl3, both begun in the structure of ScAl3, which is a calculated one from the Materials Project"}, "values": {"mixing_energy_meV_per_atom": -4.5, "interaction_parameter_eV_per_shared_site": -0.096, "formation_energy_eV_per_atom": -0.501, "density_g_per_cm3": 3.91, "volume_Å3_per_atom": 17.05, "volume_above_vegards_law_percent": 0.0, "mean_nearest_neighbour_distances_Å": {"Sc–Al": 2.88, "Zr–Al": 2.89}}, "ground_state": {"method": "r²SCAN", "program": "dft", "energy_above_hull_meV_per_atom": 13}, "notes_on_the_results": {"notes": ["Among measured and predicted phases the hull is of ZrAl3 (I4/mmm) and ScAl3 (Pm-3m), and lies 17 meV per atom below the end members in this structure, from which the mixing energy is taken.", "The mixing energy takes the end members on the cell's own k-points, and would be −5.0 meV per atom with them on their usual meshes. In our tests on small cells of metals, the k-points left errors of up to 4 meV per atom in the mixing energy.", "The structure is the supercell's average, in ScAl3's symmetry, and the atoms lie up to 0.02 Å from its sites. A learned potential took the relaxation's first steps, and DFT finished it.", "The formation energy is relative to ω-Zr (lower in r²SCAN than its usual form), hcp Sc (ferromagnetic in r²SCAN, unlike the real metal; the moments lower that metal by about 40 meV per Sc atom) and fcc Al."]}, "run_times": {"this_property": ["r²SCAN single point, 13 runs: from 3 s (4 atoms, 500 k-points, spin-polarised, light settings) to 10 s (4 atoms, 2,000 k-points) on 4 vCPUs, summing to 81 s.", "r²SCAN single point (64 atoms, 5×5×5 k-mesh): 4.0 min on 16 vCPUs (AMD EPYC).", "r²SCAN relaxation, 4 runs (4 atoms): from 4 s (9×9×9 k-mesh, 4 steps) to 11 s (3,456 k-points, 4 steps) on 4 vCPUs, summing to 31 s.", "r²SCAN relaxation (64 atoms, 60 k-points, 4 steps): 3.2 min on 16 vCPUs (AMD EPYC).", "r²SCAN single point with band energies, 2 runs (4 atoms, 686 k-points, bands at 140 k-points): 4 to 7 s each on 4 vCPUs (AMD EPYC).", "The learned potential PET-MAD, first guess at the structure, which DFT may not use (4 atoms): 11 s on 4 vCPUs (AMD EPYC).", "The learned potential PET-MAD, relaxations of the shaken end members, with the choice of their supercell (64 atoms): 28 s on 4 vCPUs (Intel Xeon).", "icet and the learned potential PET-MAD, search for a special quasirandom structure, and its relaxation to start DFT from (64 atoms): 24 s on 4 vCPUs (Intel Xeon).", "Together these used 2.1 vCPU-hours.", "Its runs, timed or not, include those on its pure end members."]}}